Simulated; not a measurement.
{"formula": "LiBa2TcH6", "space_group": "P-3m1", "property": "effective masses", "method": {"name": "r²SCAN without spin–orbit coupling or phonons, as the bare bands' conductivity masses, averaged over each edge's carriers at 300 K", "program": "The DFT code and BoltzTraP2 26.3.1", "known_error": "We have no test on bands as narrow as its holes', whose masses depend strongly on the functional, and whose real carriers often hop as small polarons, while in our tests the electrons' masses of 12 semiconductors were 8% off HSE06's."}, "notes": ["A carrier's mass is the harmonic mean over directions.", "The distance to the next band is the least at one k-point, among the states within 0.1 eV of the edge.", "Spin–orbit coupling splits a degenerate valence top, and can make the holes' density-of-states mass lighter.", "The remaining notes are on the crystal's structure and ground state.", "The gap in r²SCAN is typically 20 to 30% too narrow, by our tests."], "structure": {"cell": {"a": 5.602, "c": 4.904}, "sites": [["Li", "1a", 0, 0, 0], ["Ba", "2d", "1/3", "2/3", 0.2525], ["Tc", "1b", 0, 0, 0.5], ["H", "6i", 0.1514, 0.8486, 0.719]], "relaxed_in": "r²SCAN", "starting_structure": "a calculated one from the Alexandria database"}, "values": {"electron_mass_mₑ": 1.3, "electron_masses_by_direction_mₑ": {"in the ab plane": 1.3, "along c": 1.3}, "electron_density_of_states_mass_mₑ": 2.6, "effective_density_of_conduction_states_at_300_K_per_cm3": 1.1e+20, "conduction_bottom_at": "M", "distance_to_the_next_conduction_band_eV": 0.24, "hole_mass_mₑ": 8.1, "hole_masses_by_direction_mₑ": {"in the ab plane": 6.4, "along c": 18}, "hole_density_of_states_mass_mₑ": 23, "effective_density_of_valence_states_at_300_K_per_cm3": 2.7e+21, "valence_top_at": "Γ", "distance_to_the_next_valence_band_eV": 0.0}, "ground_state": {"method": "r²SCAN", "program": "dft", "energy_above_hull_meV_per_atom": 0, "magnetic_order": "none"}, "notes_on_the_results": {"notes": ["Two bands meet at the valence top, to within 5 meV."]}, "run_times": {"this_property": ["r²SCAN single point with band energies, 3 runs (10 atoms, 80 k-points): from 7 s (bands at 1 k-point) to 12 s (bands at 72 k-points) on 4 vCPUs (Intel Xeon), summing to 31 s.", "r²SCAN single point with band energies, 3 runs (10 atoms, 80 k-points): from 5 s (bands at 285 k-points) to 7 s (bands at 320 k-points) on 16 vCPUs (Intel Xeon), summing to 19 s.", "BoltzTraP2, band interpolation and Boltzmann transport (10 atoms, 5 bands, 379 irreducible k-points): 7 s on 4 vCPUs (AMD EPYC).", "Together these used 7.6 vCPU-minutes."]}}